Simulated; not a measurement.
{"formula": "Na5IrO6", "space_group": "C2/m", "property": "Mössbauer parameters", "of": {"nucleus": "193Ir"}, "method": {"name": "r²SCAN", "program": "dft", "known_error": "These runs use the DFT code's usual PAW data, as the ground state did."}, "notes": ["The hyperfine field rests on the calculated magnetic order, leaves out its orbital and dipolar parts, which can be as large, and isn't given as a value. It has hardly been tested at this nucleus, and may be several times off.", "Spin–orbit coupling is left out, which can move the gradients at and beside Ir. In our tests it moved some heavy elements' by next to nothing, and Bi's in Bi₂Se₃ by over half.", "The gradients are those of the magnetic state, whose order, uneven filling of the orbitals or slight distortion can give a site a gradient or an asymmetry that the structure's symmetry forbids.", "The gradient at Ir depends on how its open d shell is filled, which spin–orbit coupling, left out here, can change. In our tests on four salts of Fe with nearly degenerate d orbitals, the splittings were mostly 1.6 to 3 times too large.", "The remaining notes are on the crystal's structure and ground state.", "Without a U, r²SCAN can turn an insulating oxide or halide with moments into a metal.", "The magnetic orders were compared without spin–orbit coupling, which is strong on Ir, and can change which is lowest.", "r²SCAN can give a metal moments that are too large, or that the real one lacks, and can choose the wrong order."], "structure": {"cell": {"a": 5.638, "b": 9.69, "c": 5.548, "beta": 110.56}, "sites": [["Na", "2a", 0, 0, 0], ["Na", "4g", 0, 0.3257, 0], ["Na", "4h", 0, 0.1668, 0.5], ["Ir", "2d", 0, 0.5, 0.5], ["O", "4i", 0.2957, 0, 0.7085], ["O", "8j", 0.212, 0.3596, 0.7169]], "relaxed_in": "r²SCAN", "starting_structure": "a calculated one from the Open Quantum Materials Database"}, "values": {"sites": {"Ir": {"isomer_shift_mm_per_s": 1.55, "quadrupole_splitting_mm_per_s": 0.98, "Vzz_1e21_V_per_m2": 6.31, "asymmetry": 0.2, "Vzz_axis": "at 60° to its shortest bond (to O)", "contact_hyperfine_field_T": null}}}, "ground_state": {"method": "r²SCAN", "program": "dft", "energy_above_hull_meV_per_atom": 0, "magnetic_order": "ferromagnetic"}, "notes_on_the_results": {"notes": ["The parameters are for atoms at rest. Velocities are for the γ ray of 73 keV. The splitting has the sign of eQVzz, for the ground level's tabulated quadrupole moment Q of +751 mb (Stone, IAEA, INDC(NDS)-0833, 2021).", "At Ir the calculation gives a contact hyperfine field of −64.9 T, counted as positive along the crystal's net spin moment.", "By Löwdin's projections in the DFT code, Ir's d orbitals hold 6.46 electrons, and dxy + dx²−y² − (dxz + dyz)/2 − dz² is +0.05, with z along the axis of Vzz. These counts move charge from anions to cations, so they compare only between sites with like neighbours, and to about 0.03 electron. A positive imbalance makes Vzz more positive, but uneven p orbitals, which aren't counted, often outweigh it.", "The isomer shift is against Ir metal, from the density at the nucleus by a straight line that is fitted to the measured shifts of 7 sites. So few sites make the known error itself unsure, and five of them are complex ions, which we calculated in salts of our own choice."]}, "run_times": {"this_property": ["r²SCAN single point with electric field gradients (12 atoms, 1,452 k-points, spin-polarised): 59 s on 16 vCPUs (Intel Xeon).", "r²SCAN single point with electric field gradients on a coarser k-mesh as a check (12 atoms, 600 k-points, spin-polarised): 2.6 min on 4 vCPUs (Intel Xeon).", "r²SCAN single point (12 atoms, 768 k-points, spin-polarised): 29 s on 16 vCPUs (AMD EPYC).", "Together these used 34 vCPU-minutes."]}}